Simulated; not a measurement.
{"formula": "SnVCl6", "space_group": "P-31c", "property": "magnetic ordering temperature, exchange couplings and magnons", "method": {"name": "r²SCAN+U+rVV10 (U = 1 eV on V) fit to collinear orders' energies, with a classical Monte Carlo", "program": "The DFT code and UppASD 6.0.2", "known_error": "On oxides and fluorides with a U it was mostly too low, and came within a quarter of the measured ordering temperature for 7 of 9 in our first test but only 1 of 11 in a second, where it gave 0.1 to 2 times the measured one, and it was far too high for a ferromagnetic iodide."}, "notes": ["These values belong to the calculated collinear order, which may well not be the real one, and another order would have others.", "The couplings are from the energies of collinear orders, with the relaxed crystal held. 10 runs were made, in cells of up to 32 atoms. The k-meshes have 12 to 32 points.", "The model leaves out anisotropy, which can hold a collinear order against a small gain.", "The Curie–Weiss temperature is much rougher than an ordering temperature, and can have the wrong sign where couplings compete.", "A coupling's neighbours are the number of such pairs that an atom of its first site has, on average.", "With the same couplings, quantum spins S would have mean-field and Curie–Weiss temperatures (S + 1)/S times as large as these classical ones.", "With a U the couplings and magnons may still be too strong. Classical spins order too low, which can hide that in the temperature.", "The values leave out spin–orbit coupling.", "The remaining notes are on the crystal's structure and ground state.", "In our tests on five chlorides and bromides, the gap in r²SCAN with a U was up to 1.5 eV too narrow.", "r²SCAN+U+rVV10 can choose the wrong magnetic order, or give one to a crystal that really has none."], "caution": "Some of these results are doubtful; see the notes after them.", "values": {"neel_temperature_K": null, "mean_field_temperature_K": null, "curie_weiss_temperature_K": -107, "model_keeps_the_order": false, "magnon_bandwidth_meV": null, "mean_spins_with_what_they_induce_μB": {"V": 3.0}, "chief_couplings": [{"pair": "V–V", "distance_Å": 6.27, "neighbours": 6, "spins": "67% opposed", "J_meV": -4.62}, {"pair": "V–V", "distance_Å": 6.88, "neighbours": 6, "spins": "33% opposed", "J_meV": 0.01}, {"pair": "V–V", "distance_Å": 9.31, "neighbours": 6, "spins": "opposed", "J_meV": 0.0}]}, "structure": {"cell": {"a": 6.274, "c": 11.708}, "sites": [["Sn", "2a", 0, 0, 0.25], ["V", "2c", "1/3", "2/3", 0.25], ["Cl", "12i", 0.0177, 0.3333, 0.1312]], "relaxed_in": "r²SCAN+U+rVV10 (U = 1 eV on V)", "starting_structure": "a guess, made by putting other elements into another crystal's structure, and relaxing or resizing it with learned potentials"}, "ground_state": {"method": "r²SCAN+U+rVV10", "program": "dft", "energy_above_hull_meV_per_atom": 0, "magnetic_order": "antiferromagnetic"}, "notes_on_the_results": {"notes": ["They are fitted to E = −Σ J e·e over pairs of unit vectors, so a positive J favours parallel spins. There are 3 couplings, out to 9.3 Å, which take in those of longer bonds. The fit misses the energies by 0.00 meV per spin, where those energies span 19 meV per spin.", "All of one atom's couplings add up to: V +9.24 meV. In such a sum each counts as positive where it favours this order. In the model, parallel spins lie 18 meV per spin above this order, with the structure held.", "Cooled in UppASD, the model ends in a spiral or canted state, 2.3 meV per spin below this order. That gain is 33.4% of the cooled state's energy. In that state the V–V pairs at 6.27 Å that are parallel in this order have a mean cosine of −0.50, and the V–V pairs at 6.27 Å that are opposed in this order have a mean cosine of −0.50.", "In a classical Monte Carlo (UppASD) the cooled state orders at 17 K, against 54 K in mean field. Since that state isn't the collinear order that was calculated, neither of its temperatures is given as a value. In one direction its order has next to no stiffness, since its layers or chains are hardly coupled or since couplings cancel, and a lone layer or chain of such spins never quite orders. So the Monte Carlo's figure is only an estimate: the temperature at which the order spreads across the finite sample that was simulated, or across one of its layers. Whether and where the real crystal orders would depend on its anisotropy and on quantum fluctuations, which are left out.", "The remaining notes are on the crystal's structure and ground state.", "A non-collinear magnetic order, of which none was calculated, is likely to be lower."]}, "run_times": {"this_property": ["r²SCAN+U+rVV10 single point, 8 runs (32 atoms, spin-polarised): from 8 s (16 k-points) to 23 s (12 k-points) on 16 vCPUs, summing to 2.0 min.", "r²SCAN+U+rVV10 single point, 2 runs (16 atoms, 32 k-points, spin-polarised): 23 to 29 s each on 4 vCPUs (Intel Xeon).", "UppASD, classical Heisenberg Monte Carlo temperature scan with the model's ground state (4 spins and 36 couplings per cell, supercells of some thousands of spins): 1.8 min on 16 vCPUs (AMD EPYC).", "Together these used 64 vCPU-minutes."]}}